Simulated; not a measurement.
{"film": "silicon-rich hydrogenated amorphous silicon nitride (SiN:H) with 13% H", "guest": "Mg", "method": "Plane-wave PAW DFT in our DFT code, at Γ, in fixed periodic cells with one added atom of the guest. Many starts were proposed by a learned potential, and r²SCAN found every structure here, with a cutoff of 330 eV, coarse grids and a held total spin. Energies are single points at those structures, with a free spin and the program's search for lower electronic states, in r²SCAN, r²SCAN+rVV10 and PBEsol at 570 eV, and in HSE06 and DD-PBE0 at 510 eV. (The cutoffs are smooth, and the program's warnings quote their upper ends, 10% higher.) Another method may prefer another site, spin or path than r²SCAN's. DD-PBE0 is PBE0 with 1/ε∞ of exact exchange, here 0.25. A full shell with a wide gap was tested for a magnetic state only in r²SCAN. There is no spin–orbit coupling, and no thermal or zero-point term. A cell's highest filled and lowest empty Kohn–Sham levels are given where they lie at the guest, shifted for its images, which can put them outside the gap.", "cells": "The film is modelled by 5 periodic cells, with no surface, which were chosen from 12 for a low energy and a wide gap. Each was built from chosen groups, with no dangling bond, by Wooten, Winer and Weaire's bond switching on our own rough springs, at a chosen 2.6 g/cm³, so its chemistry is assumed, and a deposited film has more defects. The learned potential PET-MAD-S 1.6 then relaxed each, with or without a brief anneal, and kept whichever of 50 or more local disturbances lowered it, and r²SCAN+rVV10 relaxed it to zero stress. This record uses 2 of them.", "check_against_measurements": "We found no measured energy of solution or charge level to check these against. Ten ions' bonds in silica, two silicate glasses and As₂Se₃ were a mean of 3.7% from those in X-ray absorption, and mostly too long, which missed our mark of 3%. The measured ions have compensating charges nearby, which these lack, and six are in a glass of another composition.", "known_errors": "Cells scatter by a median 0.14 eV, and in 10 trials another seed's first search moved the stablest energy by a mean of 0.15 eV (each about 6% of a typical one), and at worst by 0.65 eV. In cells four times as large, 9 energies at charge +1 moved by a mean of 0.02 eV (about 1%), 16 at +2 by 0.10 eV (2%), and 10 at higher charges by 0.25 eV (5%), and at worst by 0.53 eV. About a tenth of charged sites have a potential that is centred away from the guest, and can be further off. VASP's r²SCAN, at the same structures, differed from 21 energies of solution by a mean of 0.04 eV (1.5%). A search twice as hard found a site over 0.1 eV lower for 16 of 81 charges, and ended that much higher for 3. Real films have rarer and deeper sites, and other defects, than a few small cells do, and their density may differ.", "film_alone": {"atoms_in_a_cell": {"Si": 52, "N": 56, "H": 16}, "density_g_per_cm3": 2.63, "r²SCAN_permittivity_at_Γ_as_a_median_of_three_cells": {"static": 7.06, "optical": 4.07}, "gap_at_Γ_eV": {"r²SCAN": 2.62, "r²SCAN+rVV10": 2.59, "PBEsol": 2.21, "HSE06": 3.29, "DD-PBE0": 4.03}, "flaws_summed_over_these_cells": {"Si with 3 bonds": 2}}, "definitions": "An energy of solution is that of moving one atom from its own crystal (hcp Mg, relaxed in each semilocal method on a dense mesh), or from the vacuum, to the lowest site found in a cell. Any electrons go to or from the middle of that method's gap. A real contact sets another Fermi level, and each eV higher adds the charge × 1 eV, so a negative energy needn't mean that the metal dissolves. A charge is the whole cell's, and needn't be the guest's oxidation state. Its images are corrected by Kumagai and Oba's scheme. Charges from 0 to +2 were tried. A learned potential relaxed over 100 starts in a cell, in its voids and its bonds, and at each charge r²SCAN relaxed the lowest few and some others. In cell 2 r²SCAN also started from low sites found there for Fe. The guest replaces no atom, so a slow reaction with the film could end lower. A charge has values only if r²SCAN leaves no loose electron, hole or spin in the film in at least half of the cells, though the film's own bonds may take up or give a pair of electrons. A level under 0 or over the gap lies in a band. Two of the film's atoms count as bonded up to 0.33 Å over their covalent radii's sum, unless both are Si, Ge, B or P and they share two or more N, O or C neighbours. A bond is listed as broken or made only if their distance also changes by over 0.5 Å, and a metal's contacts with metals, Si or Ge aren't listed.", "stablest_charge_at_mid-gap": {"r²SCAN": "0", "r²SCAN+rVV10": "0", "PBEsol": "0", "HSE06": "0", "DD-PBE0": "0"}, "its_mean_energy_of_solution_eV": {"from_its_crystal": {"r²SCAN": -0.21, "r²SCAN+rVV10": -0.34, "PBEsol": -0.08}, "from_the_free_atom": {"r²SCAN": -1.92, "r²SCAN+rVV10": -2.15, "PBEsol": -1.8, "HSE06": -1.5, "DD-PBE0": -1.51}}, "mean_charge_levels_over_the_valence_edge_eV": {"r²SCAN": {"+2/0": 0.8}, "r²SCAN+rVV10": {"+2/0": 0.8}, "PBEsol": {"+2/0": 0.77}, "HSE06": {"+2/0": 1.3}, "DD-PBE0": {"+2/0": 1.67}}, "methods_agree_on": {"the_stablest_charge": true, "the_sign_from_its_crystal": true, "the_sign_from_the_free_atom": true}, "by_charge": {"0": {"mean_from_its_crystal_eV": {"r²SCAN": -0.21, "r²SCAN+rVV10": -0.34, "PBEsol": -0.08}, "mean_from_the_free_atom_eV": {"r²SCAN": -1.92, "r²SCAN+rVV10": -2.15, "PBEsol": -1.8, "HSE06": -1.5, "DD-PBE0": -1.51}, "r²SCAN_lowest_sites": {"cell 1": {"from_its_crystal_eV": -0.14, "film's_bonds_changed": {"broken": {"Si–N": 2}, "made": {"Si–N": 1}}, "neighbours_Å": "H 2.00, N 2.06, H 2.19, N 2.36, Si 2.50", "cell's_moment_μB": 0}, "cell 2": {"from_its_crystal_eV": -0.28, "film's_bonds_changed": {"broken": {"N–H": 1}}, "neighbours_Å": "H 1.80, N 1.95, N 2.13, N 2.21", "cell's_moment_μB": 0}}}, "+1": {"mean_from_its_crystal_eV": {"r²SCAN+rVV10": 0.94, "PBEsol": 1.22}, "mean_from_the_free_atom_eV": {"r²SCAN+rVV10": -0.88, "PBEsol": -0.5, "HSE06": -0.33, "DD-PBE0": -0.34}, "r²SCAN_lowest_sites": {"cell 1": {"charge_correction_in_that_eV": 0.22, "film's_bonds_changed": {"broken": {"Si–Si": 1, "Si–N": 1, "N–H": 1}, "made": {"Si–H": 1, "Si–N": 1}}, "neighbours_Å": "N 2.06, H 2.17, N 2.20, N 2.28, N 2.52, N 2.67", "cell's_moment_μB": 1.0, "guest's_Hirshfeld_moment_μB": 0.01}, "cell 2": {"from_its_crystal_eV": 0.93, "charge_correction_in_that_eV": 0.24, "film's_bonds_changed": {"broken": {"Si–N": 2, "Si–Si": 1}, "made": {"Si–Si": 1, "Si–N": 1}}, "neighbours_Å": "N 2.00, N 2.12, N 2.20, N 2.23, Si 2.73", "cell's_moment_μB": 1.0, "guest's_Hirshfeld_moment_μB": 0.03, "atoms_within_3.6_Å_of_the_guest_xyz": "N 1.24 1.05 -1.17; N 1.82 -1.07 0.16; N 0.77 0.72 1.93; N -1.41 -1.14 1.30; Si 2.13 -0.36 -1.41; Si -0.75 -0.05 2.53; Si -2.65 -0.53 0.06; Si -1.57 0.53 -2.17; Si 2.29 -0.10 1.51; H 1.93 -2.07 0.29; N 1.50 -1.61 -2.40; N -0.68 -3.01 -1.51; Si -0.09 -2.03 -2.83; Si 1.43 2.50 -1.97; Si 1.33 2.45 2.14; N -1.75 1.31 2.76; N -1.36 -0.89 -3.14"}}}, "+2": {"mean_from_its_crystal_eV": {"r²SCAN": 0.79, "r²SCAN+rVV10": 0.66, "PBEsol": 0.58}, "mean_from_the_free_atom_eV": {"r²SCAN": -0.92, "r²SCAN+rVV10": -1.16, "PBEsol": -1.13, "HSE06": -0.81, "DD-PBE0": -0.82}, "r²SCAN_lowest_sites": {"cell 1": {"from_its_crystal_eV": 0.64, "charge_correction_in_that_eV": 0.97, "film's_bonds_changed": "none", "neighbours_Å": "H 1.94, N 2.18, N 2.19, N 2.27, N 2.45", "cell's_moment_μB": 0, "atoms_within_3.6_Å_of_the_guest_xyz": "H 0.98 -1.19 -1.19; N -0.46 -0.39 2.09; N -2.12 0.12 -0.52; N 0.87 2.07 0.27; N 2.04 -0.19 1.34; H 1.16 0.92 -1.98; Si 1.03 -1.24 2.31; Si -0.75 2.84 0.57; Si 2.02 1.57 1.56; Si -2.19 1.85 -0.89; Si 1.55 2.25 -1.39; H 2.90 -0.59 0.99; Si 0.86 -2.70 -1.41; N 1.03 -2.73 1.44; Si -0.40 1.20 3.01; N -0.63 -3.22 -0.78; Si -2.78 -0.85 -1.82; Si -1.83 -1.45 2.51; N -1.36 2.32 2.14; Si -3.49 0.19 0.68; N -1.40 2.35 -2.30"}, "cell 2": {"from_its_crystal_eV": 0.94, "charge_correction_in_that_eV": 0.96, "film's_bonds_changed": "none", "neighbours_Å": "N 2.04, N 2.04, N 2.10", "cell's_moment_μB": 0, "atoms_within_3.6_Å_of_the_guest_xyz": "N -0.73 -0.66 -1.78; N 1.56 1.32 -0.04; N -1.49 1.09 1.00; H 2.37 0.71 0.04; Si -2.32 -0.44 1.55; N -0.40 -2.89 -0.26; Si -0.05 -2.27 -1.84; N 1.39 0.73 -2.63; Si 1.55 2.36 1.40; Si 1.75 2.07 -1.63; Si -0.15 0.32 -3.16; Si -0.73 2.23 2.15; Si -2.06 -2.46 0.20; Si -2.61 1.89 -0.29; Si -2.48 -0.76 -2.00; N 1.65 -2.12 -2.01; N -3.24 0.41 -1.02"}}}}, "doubts": ["Some of these results are doubtful; see the notes after them."], "notes_on_the_results": {"doubts": ["No lower charge than the stablest was tried.", "At charge +1 in cell 1, in r²SCAN, r²SCAN+rVV10, PBEsol, HSE06 and DD-PBE0, much of the spin lies in the film, away from the guest.", "At charge +1 in cell 1, the film ends 0.61 eV lower in r²SCAN once the guest is taken out again, and that gain isn't counted.", "At charge +1 in cell 2, the guest binds to or undoes a flaw of the cell's own (Si with 3 bonds), which may hold some of the charge, and may be rarer in a real film."]}, "run_times": ["the guest's starting places, by geometry alone, 2 runs: 25 to 26 s each on 4 vCPUs (Intel Xeon).", "relaxations with a learned potential, and not DFT, 12 runs (125 atoms): 5 to 30 s each on one shared H100.", "relaxations at each charge, in r²SCAN at the searches' cutoff, in our DFT code, 2 runs (125 atoms): 1,611 to 1,920 s each on 8 vCPUs (AMD EPYC 9755, Intel Xeon).", "relaxations at each charge, in r²SCAN at the searches' cutoff, in our DFT code, 4 runs (125 atoms): 54 to 199 s each on 4 vCPUs (AMD EPYC, AMD EPYC 9755).", "single points in r²SCAN, then r²SCAN+rVV10, then PBEsol, with the search for lower states, in our DFT code, 8 runs (124 to 125 atoms): 68 to 481 s each on 8 vCPUs (AMD EPYC, Intel Xeon).", "single points in HSE06, then DD-PBE0, with the search for lower states, in our DFT code, 2 runs (124 atoms): 13 to 14 s each on one H200.", "relaxations of the film with the guest taken out, in r²SCAN at the searches' cutoff, in our DFT code, 2 runs (124 atoms): 129 to 318 s each on 4 vCPUs (AMD EPYC).", "single points in r²SCAN, with the search for lower states, in our DFT code, 2 runs (124 atoms): 62 to 104 s each on 8 vCPUs (AMD EPYC, Intel Xeon).", "single points in HSE06, then DD-PBE0, with the search for lower states, in our DFT code, 6 runs (125 atoms): 13 to 31 s each on one H100.", "the free atom in r²SCAN, in our DFT code (1 atoms): 39 s on 8 vCPUs (AMD EPYC).", "the free atom in r²SCAN+rVV10, in our DFT code (1 atoms): 51 s on 8 vCPUs (AMD EPYC).", "the free atom in PBEsol, in our DFT code (1 atoms): 7 s on 8 vCPUs (AMD EPYC).", "the free atom in HSE06, in our DFT code (1 atoms): 27 s on 8 vCPUs (AMD EPYC).", "the free atom in DD-PBE0, in our DFT code (1 atoms): 26 s on 8 vCPUs (AMD EPYC).", "the guest's own crystal, relaxed in r²SCAN, in our DFT code (2 atoms): 18 s on 8 vCPUs (AMD EPYC).", "the guest's own crystal, relaxed in r²SCAN+rVV10, in our DFT code (2 atoms): 13 s on 8 vCPUs (AMD EPYC).", "the guest's own crystal, relaxed in PBEsol, in our DFT code (2 atoms): 9 s on 8 vCPUs (AMD EPYC)."]}